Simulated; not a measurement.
{"material": "P2₁/c La₂SiO₅(010) on Fm-3m TaC(100)", "what": "A dielectric film's permittivity, and the inverse capacitance of its ideal interface, calculated in r²SCAN+rVV10", "check_against_measurements": "The interface capacitance from this method failed its check against measurements, so it is only an ideal, abrupt interface's and shouldn't be taken for a real device's. On six measured capacitors it did worse than guessing, being about 60 m²/F too low for two of amorphous Al₂O₃, for which sapphire stood in, and from 7 too low to 9 too high for the others. The permittivities were far better than guessing, but also missed the bars that were set beforehand: the static one through a few crystals with soft modes, and the electronic one narrowly.", "cell": {"method": "Both lattices are from r²SCAN+rVV10 in VASP, and the electrode is strained to fit the film. This is the pair's smallest fit, whose faces needn't be those that would grow. The learned potential PET-MAD, with D3's dispersion, relaxed 32 placings and chose the endings and how the two lie. r²SCAN+rVV10 in our DFT code then relaxed the stack to 0.01 eV/Å, within any symmetry that it nearly had, and with the electrode's last 3 Å held where that potential left it. The DFT runs have no spin. It wasn't searched for unstable modes, and nothing tests whether the two would react.", "film": {"bulk_lattice_lengths_A": [9.279, 7.502, 7.012], "atoms": 112, "thickness_between_outer_atoms_A": 25.7, "plane_at_the_interface_before_relaxing": "1 O"}, "electrode": {"bulk_lattice_lengths_A": [4.455, 4.455, 4.455], "atoms": 60, "thickness_between_outer_atoms_A": 9.1, "plane_at_the_interface_before_relaxing": "6 Ta and 6 C", "strain_in_the_plane": "+4.2% and −0.7%"}, "shortest_distance_across": "2.12 Å, from the electrode's Ta to the film's O"}, "definitions": "The permittivity is along the film's normal. For a film of thickness t, 1/C per area is t/(ε ε₀) plus this one interface's inverse capacitance, and a capacitor's other interface adds its own. t counts from where the film would begin if all its atoms had the density of its middle, and each Å by which that plane is moved into the film adds 11.29/ε m²/F. A negative value only means that the film acts thinner than t. The added oxide thickness is the same quantity in Å of SiO₂. The electrode's imperfect screening is included. A small part of that, the Fermi level's rise within its bands, was worked out from its levels outside the program. Here t counts from 1.58 Å above the electrode's highest atom. Our DFT code's own output counts t from the input's dielectric_boundary, midway between the two sides, and lacks that small part, so it prints another value.", "with_relaxed_ions": {"method": "r²SCAN+rVV10, on 4×3 k-points with 0.15 eV of Gaussian smearing. A charged sheet over the film draws in 3×10¹² electrons per cm², and the values come from a straight line through the potential's change in the film. The ions relax in its field, at 0 K, with the film free along its normal and in shear but clamped in its plane. Constant forces cancel those that the first relaxation left.", "program": "Our DFT code (PAW, 500 eV)", "known_error": "The permittivity was a median of 4% from measurements at room temperature, on 39 crystals, but four of the five measured above 30 came out 18 to 110% too high. The inverse capacitance failed its check, and in trials on about 40 stacks a thicker film, a tighter relaxation or an electrode's finer k-mesh moved it by up to 0.8 m²/F, but for one that then fell into another structure.", "warnings": ["Some of these results are doubtful; see the notes after them."], "errors_from_the_lines_bend_and_any_leak_alone": {"permittivity": 0.5, "inverse_capacitance_m2_per_F": 0.3}, "static_permittivity": 14.8, "inverse_interface_capacitance_m2_per_F": 0.3, "added_oxide_thickness_A": 0.1, "notes_on_the_results": {"warnings": ["The gate stack's results may be inaccurate because the permittivity varies by 3.1% near the middle of the film. Use a thicker film of one material."]}}, "with_frozen_ions": {"method": "r²SCAN+rVV10, on 4×3 k-points with 0.15 eV of Gaussian smearing. A charged sheet over the film draws in 3×10¹² electrons per cm², and the values come from a straight line through the potential's change in the film. The ions are frozen.", "program": "Our DFT code (PAW, 500 eV)", "known_error": "The permittivity was 5% too high on average, against 36 measured crystals. This inverse capacitance wasn't compared with measurements. A k-mesh twice as fine moved it by up to 0.3 m²/F on ten electrodes. VASP repeated it within 0.5 on five of the six stacks that had a value in both codes.", "errors_from_the_lines_bend_and_any_leak_alone": {"permittivity": 0.01, "inverse_capacitance_m2_per_F": 0.1}, "electronic_permittivity": 3.66, "inverse_interface_capacitance_m2_per_F": 1.9, "added_oxide_thickness_A": 0.7}, "bulk_crystal": {"method": "The dielectric response of the film's bulk crystal in r²SCAN+rVV10, along the film's normal, at 0 K and in a fixed cell", "program": "our DFT code", "known_error": "Against measurements, the electronic value was 5% too high on average (41 crystals). The static one was a median of 5% off (43), but up to 60% too high where a mode is soft, and over three times too high in rutile.", "pressure_at_this_lattice_GPa": 0.1, "static_permittivity": 14.5, "electronic_permittivity": 3.65}, "structure": {"about": "As relaxed above. The first 112 atoms are the film's.", "cell_in_the_plane_A": [[7.012, 0.0], [-2.962, 8.794]], "symbols": "O La O O La Si O O O O Si La O O La O O La O O La Si O O O O Si La O O La O O La O O La Si O O O O Si La O O La O O La O O La Si O O O O Si La O O La O O La O O La Si O O O O Si La O O La O O La O O La Si O O O O Si La O O La O O La O O La Si O O O O Si La O O La O Ta C Ta C Ta C Ta C Ta C Ta C Ta C Ta C Ta C Ta C Ta C Ta C Ta C Ta C Ta C Ta C Ta C Ta C Ta C Ta C Ta C Ta C Ta C Ta C Ta C Ta C Ta C Ta C Ta C Ta C", "positions_A": "-0.19 3.71 42.70; 1.00 5.45 41.65; -0.12 1.05 41.92; 1.09 7.77 41.90; -1.05 8.58 41.80; -0.30 2.63 41.53; -1.15 6.25 41.35; 3.35 5.38 41.08; 0.89 3.09 40.47; 5.36 2.63 40.54; 4.61 6.08 40.32; 5.22 0.15 40.24; 2.88 0.94 40.10; 4.38 7.67 39.94; 3.16 3.37 39.64; 4.91 5.20 38.99; 1.33 5.22 39.08; -0.40 3.38 38.31; 1.02 7.76 38.26; 6.43 0.99 38.20; 1.65 0.07 38.15; 1.17 6.20 37.81; 1.79 2.56 37.66; 4.27 3.12 37.41; -0.08 5.66 36.91; 2.41 6.18 36.74; 2.99 2.57 36.55; 2.50 8.68 36.35; -2.25 7.79 36.29; 3.16 0.99 36.20; 4.62 5.36 36.08; 2.78 3.53 35.28; -0.71 3.57 35.37; 1.11 5.37 34.62; 6.68 1.04 34.50; 1.27 7.78 34.44; -1.01 8.65 34.40; -0.51 2.61 34.09; -1.10 6.19 33.99; 3.43 5.60 33.76; 0.74 3.17 33.20; 5.27 2.58 33.00; 4.70 6.15 32.88; 5.18 0.10 32.58; 2.91 0.98 32.54; -2.50 7.73 32.48; 3.07 3.41 32.35; 4.91 5.20 31.61; 1.41 5.21 31.63; -0.43 3.41 30.90; 1.01 7.74 30.75; 6.42 0.99 30.70; 1.68 0.10 30.67; 1.20 6.16 30.35; 1.77 2.58 30.26; 4.25 3.17 30.02; -0.07 5.60 29.48; 2.41 6.19 29.24; 2.99 2.61 29.15; 2.51 8.67 28.83; -2.24 7.78 28.80; 3.17 1.03 28.75; 4.61 5.35 28.60; 2.77 3.56 27.87; -0.73 3.57 27.89; 1.11 5.36 27.15; 6.68 1.04 27.02; 1.27 7.78 26.96; -1.00 8.66 26.93; -0.51 2.62 26.62; -1.09 6.18 26.48; 3.45 5.59 26.29; 0.75 3.18 25.74; 5.28 2.59 25.51; 4.69 6.16 25.40; 5.19 0.12 25.11; 2.91 0.99 25.07; -2.51 7.74 25.00; 3.07 3.39 24.90; 4.87 5.22 24.10; 1.41 5.26 24.21; -0.43 3.40 23.40; 1.03 7.81 23.31; 6.43 0.98 23.20; 1.68 0.08 23.16; 1.19 6.23 22.96; 1.77 2.56 22.83; 4.24 3.10 22.59; -0.10 5.71 22.10; 2.39 6.25 21.84; 2.97 2.58 21.71; 2.52 8.74 21.34; -2.25 7.79 21.27; 3.12 1.02 21.22; 4.57 5.38 21.26; 2.75 3.59 20.48; -0.61 3.51 20.71; 1.03 5.37 19.88; -0.09 1.07 19.58; 1.26 7.85 19.40; -1.01 8.59 19.28; -0.49 2.66 19.33; -1.19 6.09 19.15; 3.27 5.64 18.96; 0.66 3.39 18.42; 5.09 2.43 18.61; 4.57 6.06 18.07; 5.29 0.20 17.69; 3.16 1.02 17.19; 4.47 7.61 17.60; 3.03 3.27 17.80; 4.70 4.84 17.02; 3.22 8.69 6.21; 1.26 0.63 6.00; 1.26 0.63 8.33; 0.52 2.82 8.26; 3.21 8.69 10.47; 1.25 0.62 10.51; 1.28 0.73 12.70; 3.22 8.69 12.68; 3.28 8.61 14.71; 1.23 0.58 14.93; 4.70 4.29 6.21; -0.22 5.02 6.00; -0.22 5.02 8.33; -0.97 7.22 8.26; 4.69 4.27 10.50; -0.22 5.03 10.52; -0.24 4.93 12.71; 4.70 4.29 12.72; 4.68 4.42 14.94; -0.21 5.04 14.96; 0.52 2.83 6.21; 2.61 3.56 6.00; 2.61 3.56 8.33; 1.87 5.75 8.26; 0.52 2.84 10.51; 2.60 3.56 10.54; 2.69 3.46 12.80; 0.51 2.82 12.74; 0.48 2.87 14.84; 2.58 3.59 15.10; 3.35 1.36 6.21; 5.44 2.09 6.00; 5.44 2.09 8.33; 4.70 4.29 8.26; 3.36 1.33 10.49; 5.44 2.08 10.55; 5.33 2.18 12.79; 3.34 1.36 12.74; 3.34 1.20 15.00; 5.47 2.05 15.07; -0.96 7.22 6.21; 1.13 7.95 6.00; 1.13 7.95 8.33; 3.35 1.36 8.26; -0.95 7.21 10.51; 1.13 7.95 10.52; 1.07 8.07 12.74; -0.97 7.21 12.70; -0.96 7.21 14.77; 1.15 7.92 15.05; 1.87 5.76 6.21; 3.96 6.49 6.00; 3.96 6.49 8.33; 3.22 8.69 8.26; 1.85 5.79 10.47; 3.95 6.49 10.50; 4.00 6.35 12.66; 1.86 5.76 12.73; 1.83 5.82 14.78; 3.94 6.52 14.86"}, "run_times": ["structure search with the learned potential PET-MAD and D3 (172 atoms): 630 s on 16 vCPUs (AMD EPYC).", "r²SCAN+rVV10 relaxation of the stack in our DFT code (172 atoms): 782 s on 32 vCPUs (AMD EPYC).", "r²SCAN+rVV10 gating of the stack with frozen ions in our DFT code (172 atoms): 838 s on 32 vCPUs (AMD EPYC).", "r²SCAN+rVV10 gating of the stack with relaxed ions in our DFT code (172 atoms): 3,066 s on 60 vCPUs (Intel Xeon).", "r²SCAN+rVV10 dielectric response of the bulk crystal in our DFT code (32 atoms): 319 s on 16 vCPUs (AMD EPYC)."]}